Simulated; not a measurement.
{"formula": "MgFe2Rh4Al", "space_group": "P4/mmm", "property": "magnetocrystalline anisotropy and orbital moments", "method": {"name": "r²SCAN with spin–orbit coupling, in the projected form, by second variation, summed by tetrahedra", "program": "dft", "known_error": "On 20 ferromagnetic metals in our tests, given their measured structures and orders, it had the measured easy direction for 16 and the anisotropy constant within a factor of two for 10, but another order can reverse its sign. r²SCAN has no unique form for spins that can tilt. On 60 random magnets with small cells, in the DFT code but with smearing, older PAW data and coarser k-meshes, the spin–orbit part in its multicollinear form, which we trust less, differed from the projected form's by a median of 21%, and had the other sign for 6. In the projected form, second variation came within 10% of self-consistent runs for 56 of the 58 of those that had both."}, "notes": ["The anisotropy field is 2K/M, the magnetic hardness is √(K/μ₀M²), and the bound on the energy product is for a coercivity as large as that field.", "The anisotropy is for 0 K, and includes the dipolar energy. We haven't tested the orbital moments against measurements.", "An element's sites are numbered as they come in the structure.", "The remaining notes are on the crystal's structure and ground state.", "r²SCAN can give a metal moments that are too large, or that the real one lacks, and can choose the wrong order."], "structure": {"cell": {"a": 4.245, "c": 6.023}, "sites": [["Mg", "1a", 0, 0, 0], ["Fe", "1b", 0, 0, 0.5], ["Fe", "1c", 0.5, 0.5, 0], ["Rh", "4i", 0, 0.5, 0.256], ["Al", "1d", 0.5, 0.5, 0.5]], "relaxed_in": "r²SCAN", "starting_structure": "a calculated one from the Open Quantum Materials Database"}, "values": {"anisotropy_constant_MJ_per_m3": 0.14, "anisotropy_energy_meV_per_magnetic_atom": 0.047, "easy_axis": "c", "direction_is_clear_of_the_k_point_error": true, "anisotropy_field_T": 0.36, "magnetic_hardness_parameter": 0.43, "bound_on_the_energy_product_kJ_per_m3": 175, "spin_magnetisation_T": 0.97, "orbital_moments_μB": {"spins along c": {"Fe1": 0.06, "Fe2": 0.06, "Rh": 0.035}, "spins along a": {"Fe1": 0.058, "Fe2": 0.061, "Rh": 0.035}}}, "ground_state": {"method": "r²SCAN", "program": "dft", "energy_above_hull_meV_per_atom": 0, "magnetic_order": "ferromagnetic"}, "notes_on_the_results": {"notes": ["Spin–orbit coupling is added to the collinear state by second variation. In r²SCAN the spin moments within atomic spheres are Mg −0.04, Fe1 3.44, Fe2 3.46, Rh 0.66, Al −0.04 μB. The magnetic atoms are taken to be those of Fe1 and Fe2.", "The easy axis is c. Spins at right angles to it, along a, cost 0.047 meV per magnetic atom more, so K = 0.140 MJ/m³, to within about 0.024 from the k-points and how they are summed.", "In meV per magnetic atom, the energy along a less that along c is made of +0.044 from spin–orbit coupling in second variation with smearing, +0.003 from removing the smearing and +0.000 from the dipolar fields between the atoms (without a sample's shape). Half the change in each element's spin–orbit energy is Mg −0.001, Fe −0.006, Rh +0.048, Al +0.000. That splits what two elements cause together equally between them, and would add up to the first part if second order were exact.", "Orbital moments are means over a site's atoms, projected on orthogonalised (Löwdin) atomic orbitals, in second variation, and positive where parallel to the atom's spin.", "The dipolar part is summed over the spin density of the run without spin–orbit coupling. It leaves out each atom's field on itself, taking an atom to be all the points that lie nearest to it.", "In its projected form, r²SCAN sees the spin density only along the direction that is being tested, so a tilt of the spins away from that direction has no exchange field.", "The finest k-mesh has 3,456 points. The directions' energies are summed on it by tetrahedra, which have no smearing but converge more slowly with the k-mesh. The density, the spin and orbital moments and the elements' shares have a Gaussian smearing of 0.1 eV. The PAW data and the cutoff, of 561 eV, are the defaults of the DFT code."]}, "run_times": {"this_property": ["r²SCAN single point (8 atoms, 432 k-points, spin-polarised): 22 s on 4 vCPUs (Intel Xeon).", "NumPy and SciPy, dipolar sum over the spin density: 4 s on 4 vCPUs (Intel Xeon).", "r²SCAN single point with force-theorem magnetic anisotropy, continued from the converged state (8 atoms, 432 k-points, 3,456-point k-mesh for the non-self-consistent bands, spin-polarised): 3.7 min on 4 vCPUs (Intel Xeon).", "Together these used 17 vCPU-minutes."]}}